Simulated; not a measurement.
{"material": "LaH₂ on 3C-SiC(001)", "family": "contacts to silicon carbide", "design": {"semiconductor": "3C-SiC", "face": "(001)", "contact": "LaH2"}, "name": "LaH₂ on 3C-SiC(001)", "semiconductor": "3C-SiC", "semiconductor_face": "(001)", "contact": "LaH2", "contact_structure": "relaxed from COD 1538926", "contact_space_group": "Fm-3m", "spin": "none, so any magnetic order is left out", "terminating_element": null, "segregated_element": null, "method": "Periodic cells of alternating semiconductor and contact, each with two interfaces and its own orientation of the contact, which takes the strain. The learned potential PET-MAD chose each cell's endings and arrangement. Our DFT code then relaxed all but the semiconductor's middle in r²SCAN (PAW, 480 eV). A barrier joins r²SCAN's Fermi level to the bulk's HSE06 band edges through the electrostatic potential in that middle, with spin–orbit coupling in the valence edge. It and the interface energy are means of the cell's two interfaces. The interface energy is against the bulk semiconductor and the strained contact, whose strain energy is the learned potential's, at the chemical potentials given, which are in the middle of any range that is left free, and against the pure element for any added atoms. That with no reservoir has each cell at the potentials that favour it least, of those that the two crystals allow. A relaxation has settled once its forces are under 0.12 eV/Å and the next step promises under 0.03 eV, or once they are under 0.35 eV/Å and two steps have gained under 0.03 eV.", "check_against_measurements": {"summary": "This method failed its comparison with measurements on such contacts. Against 8 published barriers of cleanly laid or reacted contacts on bare 6H-SiC, it was 0.39 eV off (root mean square), and 0.18 eV too high on average. Seven more, on oxygen-covered 3C-SiC, were 0.71 eV too low. Over all 15, the difference between two contacts was 0.51 eV off, which is worse than the 0.41 eV of predicting none, and had the right sign in only 12 of 23 pairs that differ by 0.2 eV or more. Most compounds, and interface energies, are unchecked. The calculated gaps are 0.11 to 0.14 eV under the measured ones in Hara's thesis (Kyoto University). So these values are this method's, and aren't known to be a real contact's.", "properties": {}}, "notes": ["with one cell, the barrier is that of the arrangement found, and another search could give a different one", "every interface is clean and at 0 K; the search lets the outer 3 to 4 Å of each crystal mix, which for a reactive metal can take up most or all of the contact, as that may be only 11 Å thick", "the search is short and can miss the lowest arrangement, and the barriers have no image lowering or band bending", "the k-mesh is shifted to leave out the zone's centre, so states at a band's very edge aren't sampled; a negative barrier means that the Fermi level lies in the band, and its size is rough", "VASP supplied the band edges' small steps from the k-mesh to the true extrema, and the spin–orbit shift"], "electron_barrier_eV": 0.66, "hole_barrier_eV": 1.57, "hse06_band_gap_eV": 2.22, "interface_energy_J_per_m2": 1.87, "interface_energy_with_no_reservoir_J_per_m2": 2.77, "values_are": "means over the cells", "cells_without_a_result": 0, "barrier_standard_error_eV": 0.27, "barrier_standard_error_is": "from the 0.27 eV by which such a contact's cells usually scatter", "chemical_potentials_against_the_elements_eV": {"Si": -0.36, "C": -0.36, "La": -1.11, "H": -0.56}, "cells": [{"contact_face": "(100)", "contact_strains_percent": [-2.8, -2.8], "area_angstrom2": 75.8, "formula": "C72H41La25Si82", "electron_barrier_eV": 0.66, "hole_barrier_eV": 1.57, "interface_energy_J_per_m2": 1.87, "rough_electron_barriers_at_the_semiconductors_upper_and_lower_faces_from_the_field_in_its_middle_eV": [0.58, 0.73], "k_mesh": [4, 4, 1], "largest_force_eV_per_angstrom": 0.09, "relaxation_settled": true, "thickest_mixed_layer_angstrom": 0.0, "contact_atoms": 66, "contact_atoms_over_3.6_angstrom_from_the_semiconductors": 48, "structure_from_the_learned_potential": {"lattice_angstrom": [[6.157, 6.157, 0.0], [-6.157, 6.157, 0.0], [4.516, -1.421, 36.378]], "species": ["La", "La", "La", "La", "La", "H", "H", "H", "H", "H", "H", "H", "H", "H", "H", "H", "La", "La", "La", "La", "La", "Si", "Si", "Si", "Si", "Si", "Si", "Si", "Si", "C", "C", "C", "C", "C", "C", "C", "C", "Si", "Si", "Si", "Si", "Si", "Si", "Si", "Si", "C", "C", "C", "C", "C", "C", "C", "C", "Si", "Si", "Si", "Si", "Si", "Si", "Si", "Si", "C", "C", "C", "C", "C", "C", "C", "C", "Si", "Si", "Si", "Si", "Si", "Si", "Si", "Si", "C", "C", "C", "C", "C", "C", "C", "C", "Si", "Si", "Si", "Si", "Si", "Si", "Si", "Si", "C", "C", "C", "C", "C", "C", "C", "C", "Si", "Si", "Si", "Si", "Si", "Si", "Si", "Si", "C", "C", "C", "C", "C", "C", "C", "C", "Si", "Si", "Si", "Si", "Si", "Si", "Si", "Si", "C", "C", "C", "C", "C", "C", "C", "C", "Si", "Si", "Si", "Si", "Si", "Si", "Si", "Si", "C", "C", "C", "C", "C", "C", "C", "C", "Si", "Si", "Si", "Si", "Si", "Si", "Si", "Si", "C", "C", "C", "C", "C", "C", "C", "C", "Si", "Si", "Si", "Si", "Si", "Si", "Si", "Si", "Si", "Si", "La", "La", "La", "La", "La", "H", "H", "H", "H", "H", "H", "H", "H", "H", "H", "La", "La", "La", "La", "La", "H", "H", "H", "H", "H", "H", "H", "H", "H", "H", "La", "La", "La", "La", "La", "H", "H", "H", "H", "H", "H", "H", "H", "H", "H"], "cartesian_positions_angstrom": [[1.389, 5.06, -15.723], [2.545, 8.762, -15.696], [-1.121, 10.079, -15.679], [0.094, 1.417, -15.66], [-2.36, 6.335, -15.653], [-0.446, 5.603, -14.412], [-2.975, 4.392, -14.318], [-1.801, 8.282, -14.315], [1.949, 6.907, -14.262], [-4.181, 7.144, -14.251], [0.864, 3.213, -14.193], [0.706, 9.434, -14.203], [-1.811, 1.926, -14.189], [3.203, 4.518, -14.196], [5.556, 5.784, -14.124], [-2.266, 6.189, -13.182], [-0.014, 7.452, -13.007], [-4.734, 5.233, -12.963], [-1.064, 3.816, -12.948], [-3.378, 8.87, -12.59], [3.581, 6.341, -12.569], [1.213, 4.652, -10.468], [-1.192, 10.738, -10.424], [1.333, 7.702, -10.356], [1.23, 1.462, -10.347], [-1.312, 7.712, -10.332], [-1.233, 1.634, -10.332], [-1.381, 4.661, -10.238], [1.318, 10.736, -10.183], [1.544, 3.089, -9.358], [4.61, 6.165, -9.354], [1.508, 6.146, -9.292], [-1.502, 9.252, -9.265], [-1.55, 6.202, -9.207], [-1.525, 3.107, -9.195], [-4.637, 6.155, -9.193], [1.548, 9.184, -9.19], [3.071, 6.146, -8.243], [3.081, 3.097, -8.239], [0.029, 3.092, -8.161], [-3.089, 6.177, -8.157], [6.128, 6.158, -8.156], [-3.067, 3.069, -8.151], [0.004, 6.165, -8.14], [-0.002, 9.226, -8.123], [3.077, 4.621, -7.122], [-3.085, 7.727, -7.1], [3.084, 7.671, -7.1], [-0.003, 1.547, -7.082], [-3.08, 4.623, -7.078], [0.015, 4.623, -7.069], [-0.014, 10.779, -7.068], [-0.001, 7.693, -7.05], [1.552, 4.622, -5.994], [1.54, 1.548, -5.995], [4.603, 4.618, -5.994], [4.614, 7.692, -5.994], [-4.62, 4.624, -5.986], [1.55, 7.69, -5.987], [-1.538, 4.618, -5.987], [-1.551, 7.702, -5.987], [-1.542, 3.076, -4.903], [-1.543, 6.159, -4.901], [-4.616, 6.164, -4.902], [1.542, 3.083, -4.902], [1.545, 6.156, -4.898], [1.542, 9.236, -4.902], [-1.545, 9.239, -4.9], [4.615, 6.156, -4.902], [0.0, 0.0, -3.81], [0.0, 3.079, -3.81], [-3.079, 3.079, -3.81], [-3.079, 6.157, -3.81], [3.079, 3.079, -3.81], [3.079, 6.157, -3.81], [0.0, 6.157, -3.81], [0.0, 9.236, -3.81], [0.0, 1.539, -2.721], [0.0, 4.618, -2.721], [-3.079, 4.618, -2.721], [-3.079, 7.696, -2.721], [3.079, 4.618, -2.721], [3.079, 7.696, -2.721], [0.0, 7.696, -2.721], [0.0, 10.775, -2.721], [1.539, 10.775, -1.633], [1.539, 1.539, -1.633], [4.618, 7.696, -1.633], [-1.539, 4.618, -1.633], [-1.539, 7.696, -1.633], [4.618, 4.618, -1.633], [1.539, 4.618, -1.633], [1.539, 7.696, -1.633], [-4.618, 6.157, -0.544], [1.539, 3.079, -0.544], [-1.539, 3.079, -0.544], [-1.539, 6.157, -0.544], [-1.539, 9.236, -0.544], [4.618, 6.157, -0.544], [1.539, 6.157, -0.544], [1.539, 9.236, -0.544], [-3.079, 3.079, 0.544], [-3.079, 6.157, 0.544], [0.0, 0.0, 0.544], [0.0, 3.079, 0.544], [0.0, 6.157, 0.544], [0.0, 9.236, 0.544], [3.079, 3.079, 0.544], [3.079, 6.157, 0.544], [-3.079, 4.618, 1.633], [-3.079, 7.696, 1.633], [0.0, 1.539, 1.633], [0.0, 4.618, 1.633], [0.0, 7.696, 1.633], [0.0, 10.775, 1.633], [3.079, 4.618, 1.633], [3.079, 7.696, 1.633], [4.618, 7.696, 2.721], [-1.539, 4.618, 2.721], [-4.618, 4.618, 2.721], [1.539, 1.539, 2.721], [1.539, 4.618, 2.721], [1.539, 7.696, 2.721], [-1.539, 7.696, 2.721], [4.618, 4.618, 2.721], [-1.539, 3.079, 3.81], [-1.539, 6.157, 3.81], [-4.618, 6.157, 3.81], [1.539, 3.079, 3.81], [1.539, 6.157, 3.81], [1.539, 9.236, 3.81], [-1.539, 9.236, 3.81], [4.618, 6.157, 3.81], [0.001, -0.01, 4.896], [-0.006, 3.08, 4.9], [-3.078, 3.07, 4.903], [-3.071, 6.151, 4.902], [3.085, 3.073, 4.9], [3.078, 6.164, 4.896], [-0.007, 6.16, 4.903], [0.001, 9.241, 4.904], [-0.01, 1.527, 5.972], [3.089, 4.626, 5.972], [-3.073, 4.604, 5.989], [-0.005, 7.706, 5.99], [-3.054, 7.688, 5.996], [-0.024, 4.622, 5.996], [3.06, 7.692, 6.008], [0.019, 10.775, 6.009], [-4.619, 7.67, 7.036], [1.542, 4.638, 7.036], [4.62, 7.683, 7.071], [4.616, 4.624, 7.072], [1.502, 7.707, 7.105], [-4.578, 4.601, 7.105], [-1.57, 4.612, 7.113], [-1.508, 7.696, 7.114], [1.54, 3.076, 8.043], [-4.573, 6.156, 8.153], [1.495, 6.154, 8.155], [4.617, 6.154, 8.179], [-1.566, 3.032, 8.187], [-1.514, 9.276, 8.188], [-1.539, 6.153, 8.213], [1.539, 9.232, 8.239], [0.039, 3.216, 9.126], [-3.119, 9.088, 9.13], [0.04, 12.074, 9.197], [3.042, 6.388, 9.202], [-0.016, 5.849, 9.332], [-3.061, 6.457, 9.337], [3.08, 8.974, 9.379], [-0.001, 9.493, 9.384], [0.546, 1.468, 10.778], [2.54, 4.68, 10.788], [1.121, 7.381, 11.815], [-4.195, 4.92, 11.819], [-0.392, 3.912, 11.95], [-2.686, 8.386, 11.953], [4.625, 6.15, 12.198], [1.541, 9.225, 13.358], [-2.314, 4.374, 13.365], [-0.76, 7.921, 13.366], [1.542, 3.069, 13.412], [0.37, 5.653, 13.417], [-3.445, 6.637, 13.418], [2.77, 6.818, 13.484], [0.313, 11.637, 13.492], [4.058, 4.159, 13.495], [-0.975, 1.982, 13.498], [2.186, 4.905, 14.832], [0.9, 1.233, 14.836], [-1.536, 6.146, 14.85], [3.361, 8.657, 14.88], [-0.275, 9.792, 14.882], [1.541, 9.223, 16.359], [0.329, 5.521, 16.295], [-0.93, 1.849, 16.319], [4.011, 4.286, 16.318], [-3.402, 6.772, 16.292], [1.542, 3.068, 16.304], [0.309, 11.688, 16.312], [-0.926, 7.961, 16.328], [-2.142, 4.325, 16.324], [2.773, 6.757, 16.311], [-2.769, 8.6, 17.775], [-3.995, 4.924, 17.77], [0.934, 7.364, 17.775], [-0.302, 3.687, 17.778], [4.62, 6.144, 17.773], [-0.919, 7.967, 19.225], [-2.144, 4.329, 19.23], [2.777, 6.768, 19.253], [1.544, 3.067, 19.243], [0.301, 11.664, 19.212], [-0.933, 1.838, 19.232], [4.004, 4.287, 19.237], [-3.39, 6.761, 19.241], [1.577, 9.21, 19.201], [0.311, 5.533, 19.253]]}, "structure_relaxed_in_r2scan": {"lattice_angstrom": [[6.157, 6.157, 0.0], [-6.157, 6.157, 0.0], [4.589, -1.365, 36.496]], "species": ["La", "La", "La", "La", "La", "H", "H", "H", "H", "H", "H", "H", "H", "H", "H", "H", "La", "La", "La", "La", "La", "Si", "Si", "Si", "Si", "Si", "Si", "Si", "Si", "C", "C", "C", "C", "C", "C", "C", "C", "Si", "Si", "Si", "Si", "Si", "Si", "Si", "Si", "C", "C", "C", "C", "C", "C", "C", "C", "Si", "Si", "Si", "Si", "Si", "Si", "Si", "Si", "C", "C", "C", "C", "C", "C", "C", "C", "Si", "Si", "Si", "Si", "Si", "Si", "Si", "Si", "C", "C", "C", "C", "C", "C", "C", "C", "Si", "Si", "Si", "Si", "Si", "Si", "Si", "Si", "C", "C", "C", "C", "C", "C", "C", "C", "Si", "Si", "Si", "Si", "Si", "Si", "Si", "Si", "C", "C", "C", "C", "C", "C", "C", "C", "Si", "Si", "Si", "Si", "Si", "Si", "Si", "Si", "C", "C", "C", "C", "C", "C", "C", "C", "Si", "Si", "Si", "Si", "Si", "Si", "Si", "Si", "C", "C", "C", "C", "C", "C", "C", "C", "Si", "Si", "Si", "Si", "Si", "Si", "Si", "Si", "C", "C", "C", "C", "C", "C", "C", "C", "Si", "Si", "Si", "Si", "Si", "Si", "Si", "Si", "Si", "Si", "La", "La", "La", "La", "La", "H", "H", "H", "H", "H", "H", "H", "H", "H", "H", "La", "La", "La", "La", "La", "H", "H", "H", "H", "H", "H", "H", "H", "H", "H", "La", "La", "La", "La", "La", "H", "H", "H", "H", "H", "H", "H", "H", "H", "H"], "cartesian_positions_angstrom": [[1.301, 5.028, -15.81], [2.457, 8.726, -15.789], [-1.185, 10.036, -15.787], [0.01, 1.38, -15.732], [-2.425, 6.276, -15.721], [-0.516, 5.494, -14.399], [-3.063, 4.314, -14.289], [-1.801, 8.247, -14.4], [1.872, 6.863, -14.315], [-4.264, 7.142, -14.33], [0.805, 3.185, -14.228], [0.62, 9.364, -14.189], [-1.923, 1.866, -14.242], [3.137, 4.492, -14.303], [5.442, 5.746, -14.17], [-2.382, 6.289, -13.207], [-0.109, 7.338, -12.988], [-4.865, 5.276, -12.977], [-1.109, 3.667, -12.929], [-3.372, 8.825, -12.698], [3.475, 6.29, -12.613], [1.554, 4.635, -10.439], [-1.502, 10.713, -10.419], [1.314, 7.71, -10.361], [1.24, 1.46, -10.361], [-1.334, 7.721, -10.327], [-1.245, 1.606, -10.355], [-1.709, 4.681, -10.274], [1.69, 10.729, -10.237], [1.544, 3.085, -9.321], [4.609, 6.141, -9.331], [1.521, 6.141, -9.286], [-1.51, 9.257, -9.238], [-1.558, 6.2, -9.205], [-1.533, 3.107, -9.22], [-4.624, 6.137, -9.197], [1.552, 9.194, -9.198], [3.074, 6.153, -8.211], [3.078, 3.085, -8.198], [0.013, 3.1, -8.177], [-3.09, 6.186, -8.134], [6.142, 6.137, -8.171], [-3.065, 3.054, -8.143], [-0.005, 6.148, -8.156], [0.011, 9.243, -8.132], [3.08, 4.622, -7.102], [-3.087, 7.724, -7.072], [3.087, 7.67, -7.079], [-0.003, 1.541, -7.098], [-3.081, 4.618, -7.069], [0.009, 4.619, -7.065], [-0.008, 10.777, -7.056], [0.002, 7.691, -7.07], [1.548, 4.622, -5.993], [1.533, 1.549, -5.991], [4.61, 4.616, -5.987], [4.622, 7.69, -5.993], [-4.619, 4.621, -5.977], [1.545, 7.687, -5.989], [-1.54, 4.616, -5.984], [-1.544, 7.701, -5.988], [-1.54, 3.074, -4.9], [-1.54, 6.16, -4.899], [-4.617, 6.166, -4.898], [1.538, 3.085, -4.899], [1.542, 6.155, -4.896], [1.542, 9.229, -4.9], [-1.541, 9.235, -4.896], [4.618, 6.156, -4.898], [0.0, 0.0, -3.81], [0.0, 3.079, -3.81], [-3.079, 3.079, -3.81], [-3.079, 6.157, -3.81], [3.079, 3.079, -3.81], [3.079, 6.157, -3.81], [0.0, 6.157, -3.81], [0.0, 9.236, -3.81], [0.0, 1.539, -2.721], [0.0, 4.618, -2.721], [-3.079, 4.618, -2.721], [-3.079, 7.696, -2.721], [3.079, 4.618, -2.721], [3.079, 7.696, -2.721], [0.0, 7.696, -2.721], [0.0, 10.775, -2.721], [1.539, 10.775, -1.633], [1.539, 1.539, -1.633], [4.618, 7.696, -1.633], [-1.539, 4.618, -1.633], [-1.539, 7.696, -1.633], [4.618, 4.618, -1.633], [1.539, 4.618, -1.633], [1.539, 7.696, -1.633], [-4.618, 6.157, -0.544], [1.539, 3.079, -0.544], [-1.539, 3.079, -0.544], [-1.539, 6.157, -0.544], [-1.539, 9.236, -0.544], [4.618, 6.157, -0.544], [1.539, 6.157, -0.544], [1.539, 9.236, -0.544], [-3.079, 3.079, 0.544], [-3.079, 6.157, 0.544], [0.0, 0.0, 0.544], [0.0, 3.079, 0.544], [0.0, 6.157, 0.544], [0.0, 9.236, 0.544], [3.079, 3.079, 0.544], [3.079, 6.157, 0.544], [-3.079, 4.618, 1.633], [-3.079, 7.696, 1.633], [0.0, 1.539, 1.633], [0.0, 4.618, 1.633], [0.0, 7.696, 1.633], [0.0, 10.775, 1.633], [3.079, 4.618, 1.633], [3.079, 7.696, 1.633], [4.618, 7.696, 2.721], [-1.539, 4.618, 2.721], [-4.618, 4.618, 2.721], [1.539, 1.539, 2.721], [1.539, 4.618, 2.721], [1.539, 7.696, 2.721], [-1.539, 7.696, 2.721], [4.618, 4.618, 2.721], [-1.539, 3.079, 3.81], [-1.539, 6.157, 3.81], [-4.618, 6.157, 3.81], [1.539, 3.079, 3.81], [1.539, 6.157, 3.81], [1.539, 9.236, 3.81], [-1.539, 9.236, 3.81], [4.618, 6.157, 3.81], [-0.0, -0.006, 4.894], [-0.008, 3.081, 4.896], [-3.078, 3.071, 4.903], [-3.071, 6.153, 4.901], [3.086, 3.075, 4.896], [3.079, 6.165, 4.895], [-0.008, 6.159, 4.901], [-0.001, 9.243, 4.903], [-0.012, 1.53, 5.968], [3.09, 4.627, 5.968], [-3.073, 4.606, 5.986], [-0.006, 7.707, 5.984], [-3.055, 7.691, 5.994], [-0.023, 4.621, 5.995], [3.062, 7.693, 6.009], [0.016, 10.779, 6.007], [-4.624, 7.676, 7.025], [1.546, 4.638, 7.025], [4.622, 7.691, 7.074], [4.613, 4.623, 7.074], [1.497, 7.711, 7.1], [-4.578, 4.602, 7.099], [-1.572, 4.618, 7.112], [-1.506, 7.696, 7.112], [1.538, 3.078, 8.032], [-4.576, 6.164, 8.142], [1.497, 6.15, 8.143], [4.618, 6.156, 8.181], [-1.558, 3.035, 8.187], [-1.522, 9.278, 8.187], [-1.54, 6.157, 8.215], [1.542, 9.236, 8.233], [0.047, 3.236, 9.131], [-3.127, 9.078, 9.13], [0.048, 12.085, 9.196], [3.031, 6.385, 9.196], [-0.008, 5.87, 9.332], [-3.072, 6.443, 9.331], [3.085, 8.989, 9.381], [-0.005, 9.482, 9.379], [0.552, 1.492, 10.809], [2.53, 4.662, 10.808], [1.084, 7.378, 11.861], [-4.154, 4.93, 11.861], [-0.385, 3.944, 11.971], [-2.687, 8.366, 11.965], [4.62, 6.154, 12.203], [1.542, 9.233, 13.373], [-2.33, 4.37, 13.371], [-0.744, 7.941, 13.371], [1.545, 3.077, 13.394], [0.384, 5.67, 13.447], [-3.455, 6.643, 13.447], [2.775, 6.831, 13.481], [0.31, 11.631, 13.477], [4.092, 4.148, 13.487], [-1.011, 2.006, 13.485], [2.203, 4.896, 14.882], [0.878, 1.258, 14.868], [-1.535, 6.156, 14.854], [3.361, 8.647, 14.94], [-0.276, 9.819, 14.941], [1.543, 9.232, 16.411], [0.327, 5.538, 16.321], [-0.932, 1.871, 16.37], [4.018, 4.281, 16.369], [-3.402, 6.778, 16.312], [1.539, 3.072, 16.337], [0.314, 11.71, 16.355], [-0.928, 7.964, 16.363], [-2.141, 4.346, 16.36], [2.767, 6.76, 16.358], [-2.782, 8.608, 17.812], [-3.998, 4.945, 17.813], [0.932, 7.365, 17.817], [-0.291, 3.71, 17.812], [4.615, 6.151, 17.811], [-0.923, 7.974, 19.261], [-2.141, 4.358, 19.257], [2.772, 6.772, 19.3], [1.538, 3.076, 19.288], [0.305, 11.676, 19.245], [-0.926, 1.861, 19.249], [3.995, 4.293, 19.272], [-3.401, 6.774, 19.282], [1.577, 9.226, 19.242], [0.31, 5.549, 19.31]]}}], "notes_on_the_results": {"notes": ["the search could add or remove atoms at the chemical potentials given, as if from a reservoir, and the interface energy includes what that gained; had the two crystals been their only source, with pure elements left over, the same cells would give 2.77 J/m², or less if those elements reacted in turn"]}, "run_times": ["structure search with the learned potential PET-MAD (220 atoms): 1,487 s on 16 vCPUs (AMD EPYC).", "r²SCAN relaxation in our DFT code (220 atoms): 556 s on 16 vCPUs (Intel Xeon).", "r²SCAN single point in our DFT code (220 atoms): 757 s on 16 vCPUs (Intel Xeon)."]}